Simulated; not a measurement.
{"material": "amorphous C₄₃Si₃₁H₂₆ at 1.889 g/cm³", "nominal_atomic_percent": {"C": 43.0, "H": 26.0, "Si": 31.0}, "how_its_cells_were_made": "Learned potentials (NEPs) cooled 6 melts of about 123 atoms (starting temperature 3200 to 3900 K) at 7 to 8.5 K/ps, at the stated density. Of several coolings of each, the amorphous one of lowest energy was annealed by the learned potential PET-MAD. The amorphous ones were 6 from the NEP fitted to PBEsol. VASP, in r²SCAN+rVV10 without spin, then relaxed each glass's atoms at 0 K. Springs hindered gas molecules from forming while it was hot. The density is an input. So fast a quench leaves far more dangling bonds than a real film has, and the composition may really crystallise or unmix.", "cells": 6, "density": {"method": "It's an input.", "g_per_cm3": 1.89}, "pressure": {"method": "The static pressure at that density, in r²SCAN+rVV10 by our DFT code.", "known_error": "It was within 1.5 GPa of VASP's in 19 films. It depends on the quench, and isn't a prediction of a deposited film's stress.", "gpa": -3.9}, "thermal_conductivity": {"method": "Calculated by the harmonic theory of Allen and Feldman, in r²SCAN+rVV10 without spin, by our plane-wave PAW DFT code. That relaxed each cell's atoms again at its volume, to 0.003 eV/Å, and found its force constants by perturbation theory, at 500 eV and the k-point (¼, ¼, ¼). They were interpolated to 4×4×4 wavevectors. The long-ranged forces of the Born charges are left out in every cell, where the filled and empty levels at that k-point, which may be a defect's, lie within 0.5 eV, and the levels there are smeared by 0.05 eV. A mode's diffusivity sums its couplings to the others by the heat flux, and we gave that sum's delta function a Gaussian's standard deviation of 1.8 meV, which is four spacings of the lower half of the modes. The modes have Bose–Einstein statistics, and the structure is frozen at every temperature. Anharmonicity, the long free paths of sound waves, any electrons' heat and a film's interfaces are left out.", "known_error": "It failed its check, and can read far too low. For 17 films of silicon nitride, silicon and carbon at room temperature, it gave a median 0.7 of the measured value, and 0.4 to 1.0 for eight in ten. It told them apart no better than one constant does. Hydrogenated silicon came out at a third of the measured value, and a bulk diamond-like carbon at under a tenth. Three carbon films read 0.8 to 1.5 at room temperature, and 0.4 to 0.9 at 100 K.", "numerical_tests": "In tests on ten networks' cells, more k-points moved the value at 300 K by 1% or less, and the Born charges' forces by up to 3%. Twice the atoms raised silicon's by 11%. VASP's force constants, with our own sum, agreed within about 1% in one cell.", "cautions": ["Some of these results are doubtful; see the notes after them."], "at_300_k_w_per_m_k": 0.718, "its_standard_error_over_the_cells": 0.01, "by_cell_at_300_k_w_per_m_k": {"1": 0.751, "2": 0.726, "3": 0.692, "4": 0.759, "5": 0.719, "6": 0.664}, "thermal_diffusivity_at_300_k_mm2_per_s": 0.444, "by_temperature_w_per_m_k": {"100 K": 0.311, "150 K": 0.469, "200 K": 0.582, "250 K": 0.661, "300 K": 0.718, "400 K": 0.791, "500 K": 0.831, "600 K": 0.856}, "notes_on_the_results": {"cautions": ["In every cell, halving or doubling the Gaussian changes the value at 100 K by 14 to 23%."]}}, "minimum_thermal_conductivity": {"method": "Cahill and Pohl's formula, for comparison, with the speeds of sound from Voigt's averages of VASP's r²SCAN+rVV10 elastic constants. For those a learned potential proposed how the ions follow a strain.", "known_error": "For 17 films, the value at 300 K was a median 0.75 of the measured one, and 0.55 to 1.5 for eight in ten. It told them apart no better than one constant does.", "longitudinal_and_transverse_speeds_km_per_s": [8.1, 5.07], "at_300_k_w_per_m_k": 1.4, "at_high_temperature_w_per_m_k": 1.9}, "thermodynamics": {"method": "Our harmonic sums over the same r²SCAN+rVV10 modes of our DFT code, at constant volume.", "known_error": "They weren't checked against measurements. They leave out anharmonicity, expansion, the glass transition and the configurational entropy.", "heat_capacity_j_per_g_k": {"100 K": 0.192, "150 K": 0.371, "200 K": 0.55, "250 K": 0.714, "300 K": 0.857, "400 K": 1.07, "500 K": 1.22, "600 K": 1.32}, "vibrational_entropy_at_300_k_j_per_k_and_mole_of_atoms": 8.7, "zero_point_energy_mev_per_atom": 152.0}, "vibrations": {"method": "Our sums over the same harmonic r²SCAN+rVV10 modes and Allen–Feldman diffusivities of our DFT code, with the cells pooled. A participation ratio is 1 where all atoms share a mode's energy equally.", "known_error": "They weren't checked against measurements. In four cells of various glasses, VASP's wavenumbers agreed within about 5 cm⁻¹ (root mean square). So small a cell describes the lowest band poorly, and overstates a localised mode's participation ratio.", "columns": ["per cent of the modes", "their mean diffusivity in mm²/s", "per cent of the conductivity at 300 K", "their mean participation ratio at Γ"], "by_wavenumber_per_cm": {"0 to 200": [6.5, 1.195, 34.7, 0.31], "200 to 400": [20.2, 0.546, 43.3, 0.34], "400 to 600": [16.7, 0.297, 15.0, 0.31], "600 to 800": [21.5, 0.128, 5.5, 0.24], "800 to 1000": [17.6, 0.06, 1.3, 0.11], "1000 to 1200": [5.6, 0.016, 0.1, 0.04], "1200 to 1400": [2.5, 0.003, 0.0, 0.02], "1400 to 1600": [0.8, 0.002, 0.0, 0.02], "2000 to 2200": [0.9, 0.001, 0.0, 0.01], "2600 to 2800": [0.1, 0.0, 0.0, 0.01], "2800 to 3000": [3.3, 0.0, 0.0, 0.01], "3000 to 3200": [4.3, 0.001, 0.0, 0.01]}}, "run_times": ["r²SCAN+rVV10 relaxation, perturbation theory and Allen–Feldman sums in our DFT code, 6 runs (122 to 123 atoms): 681 to 817 s each on 16 vCPUs (AMD EPYC)."]}